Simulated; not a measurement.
{"formula": "VMoAs4", "space_group": "Cm", "property": "orbital make-up of the electronic states", "method": {"name": "r²SCAN, with Löwdin's projections of the states", "program": "our DFT code", "known_error": "In our tests on 61 crystals, our DFT code and VASP agreed within 0.05 eV on a centre and 1 point on a share nine times in ten, but another choice of orbitals often changes a share by 10 to 60% of itself, and typically moves a centre by 0.1 eV, or by 0.3 for an early metal's d and 0.7 for a metal's p."}, "notes": ["Our DFT code projects the states on free atoms' orbitals, made orthogonal by Löwdin's method, and our own script averages over energy, so counts and shares are approximate.", "A shell's centre is the mean energy of the middle 80% of its filled states, over all its element's atoms, and its marks are the means around their 10% and 90% points. Its count includes its share of the bonds, so a formally empty shell has one too.", "Energies are from the Fermi level, and states are counted down to −17 eV. A shell may have gaps between its marks, so its centre is a mean and needn't be a level. Weight in a distant band can pull a mark far out, and the centre too.", "Densities of states are of both spins, and are converged to about 5%, except beside narrow peaks and in dips. Those at the Fermi level are averaged over about 0.1 eV, so beside a steep edge they take in its tail.", "The rest of the states lies in shells that aren't named, such as most elements' outer s, or in no orbital, as between the atoms. Most metals' empty p shells aren't projected on, so their neighbours' counts and shares take in part of that weight.", "The remaining notes are on the crystal's structure and ground state.", "r²SCAN can give a metal moments that are too large, or that the real one lacks, and can choose the wrong order."], "values": {"filled_shells": {"V 3d": {"electrons_per_atom": 4.0, "centre_eV": -2.12, "lower_mark_eV": -5.7, "upper_mark_eV": -0.5}, "Mo 4d": {"electrons_per_atom": 5.4, "centre_eV": -3.15, "lower_mark_eV": -7.8, "upper_mark_eV": -1.1}, "As 4s": {"electrons_per_atom": 1.6, "centre_eV": -11.53, "lower_mark_eV": -13.9, "upper_mark_eV": -6.1}, "As 4p": {"electrons_per_atom": 3.4, "centre_eV": -4.05, "lower_mark_eV": -8.3, "upper_mark_eV": -1.6}}, "states_at_the_fermi_level_per_eV_per_atom": 0.27, "mean_states_per_eV_per_atom_in_ranges_from_the_fermi_level": {"−1.5 to 0 eV": 0.39, "−0.3 to 0 eV": 0.27, "0 to 0.3 eV": 0.36, "0 to 1.5 eV": 0.64}, "shares_at_the_fermi_level_percent": {"V 3d": 43, "Mo 4d": 30, "As 4p": 21, "As 4s": 3, "the rest": 3}, "states_at_the_fermi_level_per_eV_per_atom_of_its_element": {"V 3d": 0.7, "Mo 4d": 0.48, "As 4s": 0.014, "As 4p": 0.086}}, "structure": {"cell": {"a": 9.09, "b": 3.31, "c": 7.597, "beta": 119.64}, "sites": [["V", "2a", 0, 0, 0], ["Mo", "2a", 0.3126, 0, 0.3984], ["As", "2a", 0.013, 0, 0.6724], ["As", "2a", 0.3045, 0, 0.7371], ["As", "2a", 0.5581, 0, 0.2992], ["As", "2a", 0.7515, 0, 0.0933]], "relaxed_in": "r²SCAN", "starting_structure": "a calculated one from the Open Quantum Materials Database"}, "ground_state": {"method": "r²SCAN", "program": "our DFT code", "energy_above_hull_meV_per_atom": 0, "magnetic_order": "ferromagnetic"}, "notes_on_the_results": {"notes": ["Within 1.5 eV of the Fermi level the density of states, per eV and atom and averaged over about 0.1 eV, is highest (0.91) at the upper end of that range. Within 1.5 eV of the Fermi level it is lowest (0.17) at −0.70 eV."]}, "run_times": {"this_property": ["Our DFT code, r²SCAN single point with density of states (6 atoms, 12×12×12 k-mesh, 22×22×22 k-mesh for the density of states, spin-polarised): 6.2 min on 16 vCPUs (AMD EPYC)."]}}